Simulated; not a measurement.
{"formula": "Cu2MgSiSe2S2", "space_group": "Fmm2", "property": "Seebeck coefficient against doping and temperature", "of": {"carriers": "electrons"}, "method": {"name": "Boltzmann equation at a constant relaxation time, on HSE06's bands with spin–orbit coupling, as our own script fitted them to its levels and r²SCAN's", "program": "The DFT code and BoltzTraP2 26.3.1"}, "notes": ["BoltzTraP2 interpolated the bands from 316 k-points that symmetry leaves distinct, and misses further points near the edges by about 1 meV.", "Each mass is that of one parabolic band with as many electrons and the same conductivity or Seebeck coefficient.", "The values without an axis are for grains of all orientations side by side.", "While one sign of carrier conducts, the coefficient depends on how the relaxation time changes with energy, and not on its length. The second set of values has scattering in proportion to the density of states, which in doped crystals missed measurements by more, nearly always falling short, and sometimes had the wrong sign.", "Doping only moves the Fermi level in the static crystal's bands, which is crude at 10²¹ per cm³. Phonon drag and polarons are left out, and whether the crystal can be so doped or so heated isn't calculated.", "The remaining notes are on the crystal's structure and ground state.", "r²SCAN puts Cu's and Ag's filled d levels too high, so such a compound's gap is typically 0.6 to 1.1 eV too narrow, and can close."], "caution": "Some of these results are doubtful; see the notes after them.", "structure": {"cell": {"a": 7.811, "b": 7.832, "c": 10.548}, "sites": [["Cu", "8b", 0.25, 0.25, 0], ["Mg", "4a", 0, 0, 0.2234], ["Si", "4a", 0, 0, 0.7328], ["Se", "8c", 0, 0.2318, 0.864], ["S", "8d", 0.2214, 0, 0.6101]], "relaxed_in": "r²SCAN", "starting_structure": "a calculated one from the Open Quantum Materials Database"}, "values": {"net_doping_per_cm3": [1e+18, 1e+19, 1e+20, 1e+21], "seebeck_coefficient_microvolt_per_K": {"300 K": [-311, -134, -37, null], "600 K": [-404, -214, -85, null], "900 K": [-475, -283, -146, null]}, "seebeck_coefficient_with_scattering_by_density_of_states_microvolt_per_K": {"300 K": [-259, -94, -10, null], "600 K": [-346, -159, -22, null], "900 K": [-399, -206, -45, null]}, "seebeck_coefficient_by_axis_microvolt_per_K": {"a": {"300 K": [-314, -138, -43, null], "600 K": [-410, -222, -94, null], "900 K": [-486, -296, -158, null]}, "b": {"300 K": [-307, -130, -30, null], "600 K": [-396, -206, -73, null], "900 K": [-462, -270, -134, null]}, "c": {"300 K": [-312, -135, -37, null], "600 K": [-404, -214, -83, null], "900 K": [-472, -281, -139, null]}}, "conductivity_over_relaxation_time_1e18_per_ohm_m_s": {"300 K": [0.11, 1.1, 8.4, null], "600 K": [0.1, 1.0, 8.1, null], "900 K": [0.092, 0.9, 7.4, null]}, "conductivity_over_relaxation_time_by_axis_1e18_per_ohm_m_s": {"a": {"300 K": [0.12, 1.2, 10, null], "600 K": [0.11, 1.1, 9.8, null], "900 K": [0.1, 1.0, 9.1, null]}, "b": {"300 K": [0.11, 1.0, 6.8, null], "600 K": [0.095, 0.91, 6.4, null], "900 K": [0.081, 0.78, 5.8, null]}, "c": {"300 K": [0.11, 1.1, 8.3, null], "600 K": [0.1, 1.0, 8.0, null], "900 K": [0.091, 0.89, 7.2, null]}}, "fermi_level_above_the_conduction_band_bottom_eV": {"300 K": [-0.02, 0.06, 0.28, null], "600 K": [-0.11, 0.02, 0.26, null], "900 K": [-0.23, -0.04, 0.22, null]}, "conductivity_mass_in_electron_masses": {"300 K": [0.25, 0.26, 0.34, null], "600 K": [0.27, 0.28, 0.35, null], "900 K": [0.31, 0.31, 0.38, null]}, "seebeck_mass_in_electron_masses": {"300 K": [0.24, 0.24, 0.27, null], "600 K": [0.25, 0.25, 0.32, null], "900 K": [0.29, 0.3, 0.42, null]}, "highest_power_factor_over_relaxation_time_1e10_W_per_m_K2_s": {"300 K": 6.5, "600 K": 24, "900 K": 49}, "doping_at_that_power_factor_per_cm3": {"300 K": 4e+20, "600 K": 5e+20, "900 K": 7e+20}, "seebeck_coefficient_at_that_power_factor_microvolt_per_K": {"300 K": -51, "600 K": -92, "900 K": -120}, "with_a_coefficient_of_at_least_100_microvolt_per_K": {"highest_power_factor_over_relaxation_time_1e10_W_per_m_K2_s": {"300 K": 1.9, "600 K": 5.4}, "doping_at_that_power_factor_per_cm3": {"300 K": 1e+19, "600 K": 6e+19}, "seebeck_coefficient_at_that_power_factor_microvolt_per_K": {"300 K": -134, "600 K": -101}}, "gap_of_these_bands_eV": 2.39}, "ground_state": {"method": "r²SCAN", "program": "dft", "energy_above_hull_meV_per_atom": 25, "magnetic_order": "none"}, "notes_on_the_results": {"notes": ["The bands are r²SCAN's, corrected by a fit to HSE06's own levels at 44 k-points. Near the edges the fit misses a point that is left out of it by about 7 meV, on average.", "The bands have a gap of 2.39 eV, against a gap of 1.66 eV in r²SCAN with spin–orbit coupling.", "Within 0.3 eV of their bottom, the conduction bands have minima at Γ (one valley).", "A null Seebeck coefficient at one doping is where the Fermi level would lie over 0.5 eV beyond the gap, which wasn't calculated.", "The highest power factor is sought among the dopings of 10¹⁷ to 10²¹ per cm³ that give the coefficient the carriers' own sign, and leave the Fermi level within 0.5 eV of the gap. At 300, 600 and 900 K it is still rising at one of those limits. At 300 and 600 K its coefficient is under 100 μV/K in size, so the carriers' own conduction of heat would leave a poor thermoelectric."], "on_the_method": {"known_error": "In our only tests with gaps over 1 eV in r²SCAN, on three oxides and TiCoSb, whose gaps reach 2.2 eV, it fell short of all 14 measured coefficients, typically by a third."}}, "run_times": {"this_property": ["r²SCAN+SOC single point with band energies, 5 runs (8 atoms, 4×4×4 k-mesh): from 16 s (bands at 33 k-points) to 27 s (bands at 91 k-points) on 16 vCPUs (AMD EPYC), summing to 1.8 min.", "r²SCAN+SOC single point with band energies, 3 runs (8 atoms, 4×4×4 k-mesh): from 47 s (bands at 8 k-points) to 55 s (bands at 14 k-points) on 4 vCPUs (AMD EPYC), summing to 2.5 min.", "Gaussian-process model of a hybrid's correction to the bands, 3 runs: 2 s each on 4 vCPUs (AMD EPYC), summing to 6 s.", "HSE06+SOC single point with band energies, 2 runs (8 atoms, 3×3×3 k-mesh, light settings): 2.3 min (bands at 16 k-points) and 3.0 min (bands at 20 k-points) on 16 vCPUs (AMD EPYC).", "BoltzTraP2, band interpolation and Boltzmann transport (8 atoms, 14 bands, 316 irreducible k-points): 16 s on 4 vCPUs (AMD EPYC).", "BoltzTraP2, band interpolation and search for valleys (8 atoms, 14 bands, 316 irreducible k-points): 13 s on 4 vCPUs (AMD EPYC).", "Together these used 2.1 vCPU-hours."]}}